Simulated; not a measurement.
{"formula": "TlAgO2", "space_group": "R-3m", "property": "Bader charges", "method": {"name": "r²SCAN, with Bader's analysis of the density", "program": "our DFT code", "known_error": "In our tests on over 100 crystals, our DFT code's and VASP's mean charges of an element differed by 0.01 e in the median, and by about 0.3 e at most, in perchlorates, where our DFT code's match a calculation with all the electrons."}, "notes": ["A Bader charge is not an oxidation state: in a salt it's usually smaller, and in an alloy it also counts how the atoms share the space.", "Our own script averages the atoms' charges, and gives any maximum of the density on a bond between two like atoms of a non-metal or metalloid to those atoms.", "Electrons between the atoms, as in an electride, count as an atom's unless the density has a maximum there.", "The values leave out spin–orbit coupling.", "The remaining notes are on the crystal's structure and ground state.", "r²SCAN puts Cu's and Ag's filled d levels too high, so such a compound's gap is typically 0.8 to 1.5 eV too narrow, and can close."], "values": {"mean_charges_e": {"Tl": 1.61, "Ag": 0.52, "O": -1.06}, "mean_basin_volumes_Å3": {"Tl": 15.8, "Ag": 23.1, "O": 13.1}}, "structure": {"cell": {"a": 3.427, "c": 19.199}, "sites": [["Tl", "3a", 0, 0, 0], ["Ag", "3b", 0, 0, 0.5], ["O", "6c", 0, 0, 0.3921]], "relaxed_in": "r²SCAN", "starting_structure": "a calculated one from the Materials Cloud three-dimensional crystals database, as copied in the data set Massive Atomic Diversity"}, "ground_state": {"method": "r²SCAN", "program": "our DFT code", "energy_above_hull_meV_per_atom": 0, "magnetic_order": "none"}, "run_times": {"this_property": ["Our DFT code, r²SCAN single point with Bader charges (4 atoms, 4,000 k-points): 15 s on 4 vCPUs (AMD EPYC)."]}}